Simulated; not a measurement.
{"material": "amorphous As₂₉Te₇₁", "nominal_atomic_percent": {"As": 29.0, "Te": 71.0}, "how_its_cells_were_made": "A learned potential (a NEP) cooled 6 melts of about 100 atoms (starting temperature 1200 K) at 0.7 K/ps, under 0.3 GPa, and another, PET-MAD, annealed them. VASP, in r²SCAN+rVV10 without spin, then relaxed each glass's atoms and volume at 0 K. The melts were cooled under a load, which was chosen to bring six trial glasses near their measured densities. So fast a quench leaves more disorder than a real glass has, and the composition may really crystallise or unmix.", "cell": "Number 4 of 6. One cell's values scatter about the glass's.", "atoms_in_the_cell": {"As": 30, "Te": 73}, "structure": {"method": "A learned potential's quench, last relaxed in r²SCAN+rVV10 by our DFT code.", "cubic_cell_side_angstrom": 15.216, "positions_angstrom": {"As": [[12.21, 10.52, 8.19], [10.71, 8.15, 14.08], [8.1, 0.21, 1.67], [6.15, 5.57, 1.75], [8.4, 9.78, 0.49], [13.09, 9.06, 5.08], [11.28, 13.88, 6.62], [7.95, 13.58, 15.2], [2.47, 2.84, 13.06], [1.89, 0.72, 1.41], [3.66, 5.86, 8.9], [10.85, 2.08, 10.77], [11.26, 7.17, 1.09], [10.87, 13.58, 10.52], [12.79, 8.25, 7.41], [9.47, 5.79, 7.13], [1.06, 12.12, 12.13], [12.47, 0.28, 10.07], [13.99, 0.13, 12.03], [6.44, 11.98, 2.81], [6.18, 1.61, 0.83], [8.68, 3.48, 6.56], [8.64, 11.95, 1.72], [1.43, 3.34, 10.85], [0.26, 9.61, 5.36], [10.82, 2.32, 7.06], [12.81, 10.24, 10.61], [13.08, 8.87, 1.35], [2.04, 0.41, 13.25], [13.88, 2.61, 12.24]], "Te": [[12.35, 4.15, 9.77], [7.24, 7.09, 7.58], [9.36, 8.35, 2.51], [10.55, 4.37, 3.76], [14.57, 0.35, 7.83], [4.33, 2.87, 4.18], [6.3, 6.66, 4.22], [1.85, 7.93, 1.99], [7.96, 2.42, 14.09], [3.65, 9.06, 11.0], [7.11, 14.34, 3.89], [3.71, 8.52, 8.25], [14.72, 7.23, 0.05], [8.94, 4.76, 15.12], [11.96, 10.37, 14.67], [0.5, 14.05, 2.61], [9.68, 9.76, 8.06], [10.41, 14.13, 14.33], [2.09, 5.96, 10.99], [5.19, 14.4, 8.97], [12.35, 12.0, 3.4], [0.71, 2.84, 2.38], [7.72, 6.66, 13.42], [9.7, 8.89, 10.73], [6.99, 3.26, 2.74], [5.86, 1.25, 7.25], [5.19, 2.15, 11.3], [12.32, 4.17, 5.86], [10.26, 11.88, 5.23], [3.49, 6.69, 14.53], [4.16, 5.51, 5.55], [13.56, 6.75, 3.92], [7.55, 2.79, 8.83], [1.55, 2.79, 5.28], [1.04, 0.13, 10.66], [1.09, 6.47, 4.57], [4.61, 13.22, 0.41], [9.03, 14.83, 11.85], [0.14, 3.45, 14.26], [1.76, 11.9, 7.92], [0.51, 5.63, 7.39], [12.59, 6.49, 13.26], [1.65, 0.24, 6.25], [7.22, 10.34, 4.81], [10.43, 0.63, 5.11], [11.37, 14.2, 1.99], [13.39, 1.17, 2.35], [4.89, 10.74, 14.23], [3.67, 4.83, 1.4], [14.92, 12.08, 6.04], [14.45, 12.86, 0.45], [4.61, 15.03, 13.14], [1.06, 10.39, 2.97], [0.11, 8.26, 8.22], [9.97, 5.54, 9.7], [6.18, 6.11, 10.04], [11.96, 3.39, 1.56], [6.06, 12.38, 7.32], [11.52, 2.39, 13.28], [3.39, 2.61, 9.25], [8.65, 11.11, 12.03], [14.66, 12.12, 9.93], [4.62, 9.38, 4.83], [5.32, 5.3, 12.99], [13.88, 7.83, 10.82], [3.75, 12.02, 5.7], [0.53, 9.75, 13.19], [6.73, 9.0, 11.1], [4.05, 0.16, 2.88], [3.54, 11.84, 11.16], [1.66, 11.48, 15.07], [5.91, 9.22, 1.1], [9.38, 14.09, 8.43]]}}, "density": {"method": "The volume that VASP's r²SCAN+rVV10 gave after the learned potential's quench.", "known_error": "It was about 4% under the measured density in 32 chalcogenide glasses and films.", "g_per_cm3": 5.45}, "thermal_conductivity": {"method": "Calculated by the harmonic theory of Allen and Feldman, in r²SCAN+rVV10 without spin, by our plane-wave PAW DFT code. That relaxed the cell's atoms again at its volume, to 0.003 eV/Å, and found its force constants by perturbation theory, at 300 eV and Γ. They were interpolated to 4×4×4 wavevectors, with the long-ranged forces of the Born charges. A mode's diffusivity sums its couplings to the others by the heat flux, and we gave that sum's delta function a Gaussian's standard deviation of 0.27 meV, which is four spacings of the lower half of the modes. The modes have Bose–Einstein statistics, and the structure is frozen at every temperature. Anharmonicity, the long free paths of sound waves, any electrons' heat and a film's interfaces are left out.", "known_error": "It usually reads low, and it failed its check on changes. For about 35 chalcogenide glasses and films at room temperature, it gave a median of about 0.75 of the measured value, and 0.6 to 1.15 for eight in ten. Most bulk selenides read about 0.7, as did Ge₂Sb₂Te₅, the best-measured film, while one laboratory's films and two Te-rich glasses mostly read high. It followed the changes among bulk Ge–Ga–Se glasses, but among like tellurides it did worse than assuming none. Other temperatures are unchecked, and many such glasses soften or crystallise below 600 K.", "at_300_k_w_per_m_k": 0.129, "along_x_y_and_z_at_300_k_w_per_m_k": [0.129, 0.12, 0.138], "by_temperature_w_per_m_k": {"100 K": 0.122, "150 K": 0.126, "200 K": 0.128, "250 K": 0.129, "300 K": 0.129, "400 K": 0.129, "500 K": 0.13, "600 K": 0.13}}, "dielectric_response": {"method": "Perturbation theory in r²SCAN+rVV10 by our DFT code, on one shifted k-point, with the ions' part from the harmonic modes at Γ. One soft mode can dominate that part in a cell.", "known_error": "These weren't checked against measurements, and defect levels in a quenched cell's gap can inflate them. In 99 chalcogenide cells the electronic constant was a median 6% above that of a method in VASP, and the static one 9%. In this cell, the program warned that the k-points may be too few for this response.", "electronic_dielectric_constant": 18.0, "static_dielectric_constant": 35.4, "mean_born_charges_e": {"As": 0.87, "Te": -0.36}}, "run_times": ["r²SCAN+rVV10 relaxation, perturbation theory with a field and Allen–Feldman sums in our DFT code (103 atoms): 3,734 s on 16 vCPUs (AMD EPYC)."]}